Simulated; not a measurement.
{"formula": "Ti3InN", "space_group": "Cmmm", "property": "Bader charges", "method": {"name": "r²SCAN, with Bader's analysis of the density", "program": "our DFT code", "known_error": "In our tests on over 100 crystals, our DFT code's and VASP's mean charges of an element differed by 0.01 e in the median, and by about 0.3 e at most, in perchlorates, where our DFT code's match a calculation with all the electrons."}, "notes": ["Sites are numbered by element in the order of the structure's list, and are given only where an element's atoms differ by 0.05 e or more.", "A Bader charge is not an oxidation state: in a salt it's usually smaller, and in an alloy it also counts how the atoms share the space.", "Our own script averages the atoms' charges, and gives any maximum of the density on a bond between two like atoms of a non-metal or metalloid to those atoms.", "Electrons between the atoms, as in an electride, count as an atom's unless the density has a maximum there."], "caution": "The crystal's structure or ground state is in some doubt; see the notes after the results.", "values": {"mean_charges_e": {"Ti": 1.12, "In": -1.33, "N": -2.02}, "charges_of_unlike_sites_e": {"Ti1": 0.97, "Ti2": 1.19, "In1": -1.43, "In2": -1.23}, "mean_basin_volumes_Å3": {"Ti": 12.1, "In": 27.9, "N": 12.0}}, "structure": {"cell": {"a": 8.454, "b": 11.688, "c": 3.09}, "sites": [["Ti", "4i", 0, 0.2788, 0], ["Ti", "8q", 0.2129, 0.139, 0.5], ["In", "2a", 0, 0, 0], ["In", "2c", 0.5, 0, 0.5], ["N", "4e", 0.25, 0.25, 0]], "relaxed_in": "r²SCAN", "starting_structure": "a calculated one from the Alexandria database"}, "ground_state": {"method": "r²SCAN", "program": "our DFT code", "energy_above_hull_meV_per_atom": 37, "magnetic_order": "ferromagnetic", "kind_of_order_is_decided_in_this_method": false}, "notes_on_the_results": {"notes": ["The remaining notes are on the crystal's structure and ground state.", "The crystal lies 37 meV per atom above another structure of this formula, one from OQMD in space group Cmcm.", "DFT often gives a metal weak moments that the real one lacks, so this one's may not be real."]}, "run_times": {"this_property": ["Our DFT code, r²SCAN single point with Bader charges (10 atoms, 576 k-points, spin-polarised): 38 s on 16 vCPUs (AMD EPYC)."]}}